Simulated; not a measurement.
{"formula": "Sr2YBiO6", "space_group": "P2_1/c", "property": "quasiparticle band gap", "method": {"name": "G₀W₀ from r²SCAN, without phonons or spin–orbit coupling, but for the values that name the coupling", "program": "dft", "known_error": "In our tests on nine simple compounds of Tl, Pb or Bi, G₀W₀ from r²SCAN was 0.3 eV too wide on average with spin–orbit coupling."}, "notes": ["For the gap with spin–orbit coupling, each band edge is moved as the coupling moves it in r²SCAN.", "Excitons absorb light below this gap: by some tens of meV in a covalent semiconductor, by up to several tenths of an eV in an oxide, and by 1 to 4 eV where molecular ions or separate groups, such as NO₂⁻ or VO₄³⁻, hold them.", "The DFT code gives the quasiparticle levels, and our own scripts extrapolate them in plane waves and k-points and interpolate them onto a denser mesh of k-points.", "Coordinates of k are in the reciprocal axes of the conventional cell."], "caution": "Some of these results are doubtful; see the notes after them.", "structure": {"cell": {"a": 5.891, "b": 6.006, "c": 10.24, "beta": 124.98}, "sites": [["Sr", "4e", 0.2609, 0.0429, 0.75], ["Y", "2a", 0, 0, 0], ["Bi", "2d", 0.5, 0, 0.5], ["O", "4e", 0.1676, 0.0312, 0.2585], ["O", "4e", 0.2616, 0.7001, 0.047], ["O", "4e", 0.353, 0.2151, 0.0497]], "relaxed_in": "r²SCAN", "starting_structure": "a calculated one from the Alexandria database"}, "values": {"band_gap_eV": 4.43, "gap_type": "indirect", "valence_top_at": "zone-boundary point k = (0.5, 0, 0)", "conduction_bottom_at": "Γ", "least_direct_gap_eV": 4.6, "least_direct_gap_at": "Γ", "numerical_error_eV": 0.06, "quasiparticle_weight_at_valence_top": 0.75, "quasiparticle_weight_at_conduction_bottom": 0.8, "gap_between_the_same_states_in_r²SCAN_eV": 2.8, "gap_between_the_same_states_with_bare_exchange_eV": 11.8, "band_gap_with_spin_orbit_eV": 4.47, "least_direct_gap_with_spin_orbit_eV": 4.64}, "ground_state": {"method": "r²SCAN", "program": "dft", "energy_above_hull_meV_per_atom": 0, "band_gap_eV": 2.8, "band_gap_with_spin_orbit_eV": 2.83, "magnetic_order": "none"}, "notes_on_the_results": {"notes": ["Those differ slightly, which adds to the error of any difference between the runs, and can by itself fail a check.", "On 18 k-points, with the screening and the empty bands cut off at 100 eV, G₀W₀'s gap is an unconverged 4.34 eV. Extrapolating the mesh, from 8 and 18 points, changes that by +0.01 eV. Extrapolating the basis, by runs with harder PAW files and cutoffs of up to 260 eV on a coarser mesh, and by a remainder that is fitted to higher cutoffs in small cells, changes it by +0.08 eV. An edge lies between the mesh's points, where the correction is interpolated. The numerical error is about ±0.06 eV, mostly from the basis.", "The remaining notes are on the crystal's structure and ground state.", "Learned potentials relaxed some other structures of this formula and put them higher, and DFT didn't calculate them, so one may still be lower."]}, "run_times": {"this_property": ["G₀W₀@r²SCAN quasiparticle energies with their ground state, 2 runs (20 atoms, 756 bands, 100 eV screening cutoff): 19 s (2 k-points) and 63 s (8 k-points) on 4 vCPUs (Intel Xeon).", "G₀W₀@r²SCAN quasiparticle energies with their ground state (20 atoms, 18 k-points, 756 bands, 100 eV screening cutoff): 30 s on 16 vCPUs (Intel Xeon).", "G₀W₀@r²SCAN quasiparticle energies with their ground state, 2 runs (20 atoms, 2 k-points): 3.9 min (815 bands, 105 eV screening cutoff) and 10 min (1,519 bands, 165 eV screening cutoff) on 4 vCPUs (Intel Xeon).", "G₀W₀@r²SCAN quasiparticle energies with their ground state (20 atoms, 2 k-points, 2,916 bands, 260 eV screening cutoff): 24 min on 16 vCPUs (Intel Xeon).", "r²SCAN single point with band energies (20 atoms, 36 k-points, bands at 7 k-points): 14 s on 4 vCPUs (Intel Xeon).", "r²SCAN+SOC single point with band energies (20 atoms, 36 k-points, with a search for the band edges over many further k-points): 23 s on 16 vCPUs (Intel Xeon).", "Together these used 7.5 vCPU-hours."]}}